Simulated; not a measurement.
{"formula": "C19H14NOPS", "space_group": "P-1", "property": "relaxed structure and formation energy", "method": {"name": "r²SCAN+rVV10", "program": "dft", "known_error": "On molecular and organic crystals with hydrogen in our tests, none with a Hubbard U, it put 14 formation energies 0.1 eV per atom below their measured enthalpies, and made volumes 5% too small, on average. Its competing phases and elements may have used any of our builds. Put on one zero, their energies agreed within 0.13 meV per atom in nine of ten, but about one magnetic run in fifty ended in another state."}, "notes": ["The hull is built from a list of measured and predicted phases of these elements, in the same method. Most of those were relaxed by a learned potential and then loosely by DFT, which in a few left the potential's cell as it was.", "The formation energy leaves out zero-point energy, which matters with so much hydrogen.", "The cohesive energy is relative to free atoms, and not to free molecules.", "An organic compound can lie far above the hull and still keep, since its bonds change only over high barriers.", "The groups are judged by their atoms' distances, and leave out bonds to metals.", "A label such as C1 counts that element's sites, in the structure's order.", "Our list of phases has no other structure of this formula, so none was compared.", "In a crystal of molecules, the gap in r²SCAN+rVV10 was typically 35 to 45% narrower than by G₀W₀ in our tests."], "structure": {"cell": {"a": 8.192, "b": 10.285, "c": 10.414, "alpha": 110.66, "beta": 89.01, "gamma": 105.67}, "sites": [["C", "2i", 0.0406, 0.0657, 0.2577], ["C", "2i", 0.1255, 0.6774, 0.3045], ["C", "2i", 0.1255, 0.565, 0.3493], ["C", "2i", 0.1248, -0.0072, 0.151], ["C", "2i", 0.1333, 0.1815, 0.3715], ["C", "2i", 0.2076, 0.8203, 0.3871], ["C", "2i", 0.2061, 0.5945, 0.477], ["C", "2i", 0.2515, 0.388, 0.9909], ["C", "2i", 0.302, 0.2625, 0.9532], ["C", "2i", 0.2873, 0.4698, 0.9066], ["C", "2i", 0.2877, 0.8501, 0.5146], ["C", "2i", 0.2862, 0.7372, 0.5607], ["C", "2i", 0.3015, 0.0351, 0.1576], ["C", "2i", 0.3098, 0.2253, 0.3787], ["C", "2i", 0.3445, 0.6288, 0.7752], ["C", "2i", 0.3877, 0.2191, 0.8345], ["C", "2i", 0.3719, 0.4257, 0.7857], ["C", "2i", 0.3937, 0.1515, 0.2714], ["C", "2i", 0.4227, 0.299, 0.7501], ["H", "2i", 0.0971, 0.9659, 0.7493], ["H", "2i", 0.0609, 0.6549, 0.2057], ["H", "2i", 0.0534, 0.9038, 0.0616], ["H", "2i", 0.0614, 0.4537, 0.2859], ["H", "2i", 0.0672, 0.2374, 0.4548], ["H", "2i", 0.1885, 0.4224, 0.0841], ["H", "2i", 0.2074, 0.9079, 0.3524], ["H", "2i", 0.2058, 0.5066, 0.5114], ["H", "2i", 0.2764, 0.1966, 0.0167], ["H", "2i", 0.3491, 0.9616, 0.5797], ["H", "2i", 0.3668, 0.9803, 0.0731], ["H", "2i", 0.3814, 0.3174, 0.4661], ["H", "2i", 0.4265, 0.1211, 0.8114], ["H", "2i", 0.4903, 0.2675, 0.659], ["P", "2i", 0.3802, 0.7897, 0.7328], ["O", "2i", 0.3111, 0.8972, 0.8387], ["N", "2i", 0.4022, 0.5184, 0.7144], ["S", "2i", 0.247, 0.6319, 0.9269]], "relaxed_in": "r²SCAN+rVV10", "before_relaxation": {"source": "a measured one from the Crystallography Open Database", "space_group": "P-1", "cell": {"a": 8.373, "b": 10.464, "c": 10.507, "alpha": 109.43, "beta": 91.99, "gamma": 102.81}, "sites": [["C", "2i", 0.0561, 0.0827, 0.2528], ["C", "2i", 0.1279, 0.6912, 0.3111], ["C", "2i", 0.1294, 0.5853, 0.3578], ["C", "2i", 0.1343, 0.0098, 0.1524], ["C", "2i", 0.1451, 0.1935, 0.3622], ["C", "2i", 0.2087, 0.8241, 0.389], ["C", "2i", 0.2111, 0.6097, 0.4842], ["C", "2i", 0.2382, 0.4039, 0.9913], ["C", "2i", 0.2757, 0.2783, 0.9571], ["C", "2i", 0.2809, 0.4848, 0.9094], ["C", "2i", 0.2886, 0.8505, 0.5152], ["C", "2i", 0.2915, 0.7438, 0.5635], ["C", "2i", 0.3034, 0.047, 0.1589], ["C", "2i", 0.3155, 0.2327, 0.3697], ["C", "2i", 0.3496, 0.6395, 0.7812], ["C", "2i", 0.3545, 0.2298, 0.845], ["C", "2i", 0.3603, 0.436, 0.7958], ["C", "2i", 0.3949, 0.1589, 0.2678], ["C", "2i", 0.3982, 0.3069, 0.7628], ["H", "2i", 0.0583, 0.9427, 0.7527], ["H", "2i", 0.072, 0.6731, 0.2265], ["H", "2i", 0.0731, 0.9346, 0.0793], ["H", "2i", 0.0745, 0.4944, 0.3042], ["H", "2i", 0.091, 0.242, 0.431], ["H", "2i", 0.1852, 0.4357, 0.0677], ["H", "2i", 0.2099, 0.8971, 0.357], ["H", "2i", 0.2113, 0.5358, 0.5147], ["H", "2i", 0.2474, 0.2236, 0.0107], ["H", "2i", 0.3414, 0.9419, 0.5687], ["H", "2i", 0.3563, 0.997, 0.0902], ["H", "2i", 0.3761, 0.3083, 0.4429], ["H", "2i", 0.3787, 0.1431, 0.8244], ["H", "2i", 0.4518, 0.2736, 0.6871], ["P", "2i", 0.3872, 0.7936, 0.7343], ["O", "2i", 0.3246, 0.9034, 0.8339], ["N", "2i", 0.3979, 0.5271, 0.7238], ["S", "2i", 0.2533, 0.6478, 0.9264]]}}, "values": {"formation_energy_eV_per_atom": -0.041, "energy_above_hull_meV_per_atom": 207, "cohesive_energy_eV_per_atom": 5.27, "band_gap_eV": 3.36, "gap_is_direct": false, "least_direct_gap_eV": 3.38, "density_g_per_cm3": 1.41, "volume_Å3_per_atom": 10.64, "magnetic_order": "none", "covalent_groups_of_non_metals_per_formula_unit": {"C19H14NOPS": 1}, "dimensions_of_bonding": 0, "is_polar": false, "nearest_neighbours_Å": {"C–H": 1.08, "C–N": 1.3, "C–C": 1.38, "P–O": 1.49, "C–S": 1.73}, "neighbours": {"C1, C2, C3, C4, C5, C6, C7, C8, C9, C11, C13, C14, C16 and C19": "1 H at 1.08 to 1.09 Å and 2 C at 1.38 to 1.40 Å (C–C–C 118 to 121°)", "C10": "2 C at 1.39 and 1.42 Å (121° apart) and 1 S at 1.73 Å", "C12 and C18": "2 C at 1.39 to 1.40 Å (120 to 121° apart) and 1 P at 1.79 to 1.80 Å", "C15": "1 N at 1.30 Å, 1 S at 1.75 Å and 1 P at 1.81 Å", "C17": "1 N at 1.37 Å and 2 C at 1.40 and 1.42 Å", "H1, H2, H3, H4, H5, H6, H7, H8, H9, H10, H11, H12, H13 and H14": "1 C at 1.08 to 1.09 Å", "P": "1 O at 1.49 Å and 3 C (1 at 1.79, 1 at 1.80 and 1 at 1.81 Å)", "O": "1 P at 1.49 Å", "N": "2 C at 1.30 and 1.37 Å (111° apart)", "S": "2 C at 1.73 and 1.75 Å (89° apart)"}, "lowest_mixture_of_other_formulas": [{"formula": "C", "share_of_atoms": 0.438}, {"formula": "CH4", "space_group": "I-43m", "share_of_atoms": 0.377, "formation_energy_eV_per_atom": -0.258, "structure_is_from": "the Materials Project"}, {"formula": "(NH4)4P4O12", "space_group": "Cmce", "share_of_atoms": 0.081, "formation_energy_eV_per_atom": -1.334, "structure_is_from": "the Materials Project"}, {"formula": "(NH4)2P2S6", "space_group": "I222", "share_of_atoms": 0.081, "formation_energy_eV_per_atom": -0.406, "structure_is_from": "our own calculations"}, {"formula": "PN2H", "space_group": "P2_12_12_1", "share_of_atoms": 0.018, "formation_energy_eV_per_atom": -0.521, "structure_is_from": "the Materials Project"}, {"formula": "P", "share_of_atoms": 0.004}], "energy_above_that_mixture_meV_per_atom": 207}, "measured": ["Measured at an unlisted temperature: a = 8.373 Å, b = 10.464 Å, c = 10.507 Å, α = 109.43°, β = 91.99° and γ = 102.81° (Chen et al., The Journal of organic chemistry, 2014; COD 4029890). The relaxed volume is 6.3% smaller. In the measured cell, the relaxed fractional coordinates put the farthest atom 0.51 Å from its measured place."], "notes_on_the_results": {"notes": ["DFT reaches this structure both by itself and after a learned potential has taken the relaxation's first steps. No distortion of lower symmetry was looked for, except any that an order of spins or orbitals brings, so the crystal may be unstable against one.", "Its volume ends 6% smaller than in the measured structure from which it began. The calculation leaves out thermal and zero-point expansion.", "The strongest bonds, judged by their lengths, form separate C₁₉H₁₄PONS groups, and the shortest contact between those is H–H at 2.29 Å. Between atoms other than H it is C–O at 3.13 Å.", "The formation energy is relative to graphite, H₂ molecules, black P (measured enthalpies usually start from red P or else from white P, which lies higher), O₂ molecules, N₂ molecules and orthorhombic S₈.", "No moments survive from a start with parallel spins.", "The band gap is indirect, from the zone-boundary point k = (0.5, 0, 0) to the zone-boundary point k = (0.5, 0, −0.5). The least direct gap lies at the zone-boundary point k = (0.5, 0, −0.5). Here k is in the reciprocal axes of the conventional cell."]}, "run_times": {"relaxation_and_ground_state": ["The learned potential PET-MAD, first guess at the structure, which DFT may not use (74 atoms): 70 s on 4 vCPUs (AMD EPYC).", "r²SCAN+rVV10 single point, 2 runs (74 atoms, 12 k-points, spin-polarised): 26 to 36 s each on 16 vCPUs (Intel Xeon).", "r²SCAN+rVV10 relaxation, 4 runs (74 atoms): from 18 s (8 k-points, 11 steps) to 1.7 min (12 k-points, 14 steps) on 16 vCPUs, summing to 3.4 min.", "r²SCAN+rVV10 single point with band energies, 2 runs (74 atoms, 12 k-points): 72 s (bands at 69 k-points) and 80 s (bands at 53 k-points) on 16 vCPUs (Intel Xeon).", "Together these used 1.9 vCPU-hours."]}}